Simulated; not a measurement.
{"material": "amorphous C₆₂N₁₆Si₁₄H₈ at 2.370 g/cm³", "nominal_atomic_percent": {"C": 62.0, "H": 8.0, "N": 16.0, "Si": 14.0}, "how_its_cells_were_made": "Learned potentials (NEPs) cooled 6 melts of about 107 atoms (starting temperature 4000 K) at 35 K/ps, at the stated density. Of several coolings of each, the amorphous one of lowest energy was annealed by the learned potential PET-MAD. The amorphous ones were 5 from NEP89. VASP, in r²SCAN+rVV10 without spin, then relaxed each glass's atoms at 0 K. Springs hindered gas molecules from forming while it was hot. The density is an input. So fast a quench leaves far more dangling bonds than a real film has, and the composition may really crystallise or unmix.", "remarks": ["Some of these results are doubtful; see the notes after them."], "cell": "Number 2 of 5. One cell's values scatter about the glass's.", "atoms_in_the_cell": {"C": 67, "H": 8, "N": 18, "Si": 15}, "structure": {"method": "A learned potential's quench, last relaxed in r²SCAN+rVV10 by our DFT code.", "cubic_cell_side_angstrom": 10.136, "positions_angstrom": {"C": [[5.84, 8.47, 0.81], [7.32, 4.56, 0.9], [3.23, 9.01, 0.26], [0.54, 7.38, 3.53], [4.85, 7.03, 6.15], [8.8, 6.74, 2.07], [0.18, 3.57, 2.97], [8.02, 0.08, 8.71], [9.35, 3.2, 5.12], [7.54, 6.92, 1.5], [7.65, 1.21, 7.67], [6.5, 6.48, 7.76], [8.46, 1.69, 2.52], [4.32, 7.84, 8.37], [5.27, 5.89, 5.41], [5.39, 6.04, 0.65], [4.07, 0.1, 0.66], [7.18, 8.19, 1.12], [7.51, 2.06, 3.69], [1.8, 5.34, 4.34], [2.94, 6.08, 4.57], [6.51, 5.19, 5.69], [9.05, 2.02, 7.61], [3.72, 1.6, 0.57], [5.65, 3.45, 4.13], [9.44, 0.39, 2.84], [0.81, 6.39, 0.15], [6.1, 2.38, 3.38], [0.36, 3.32, 4.4], [1.83, 6.46, 7.39], [7.7, 0.01, 10.03], [4.58, 4.91, 0.25], [0.06, 5.03, 2.9], [5.21, 3.73, 10.1], [6.81, 4.01, 4.87], [9.21, 5.4, 2.09], [6.67, 3.78, 10.06], [8.66, 5.52, 7.06], [3.06, 3.16, 4.4], [1.51, 8.14, 4.34], [8.94, 4.11, 7.39], [2.73, 7.5, 4.79], [5.45, 9.84, 0.64], [5.01, 7.36, 0.5], [6.41, 0.59, 0.15], [7.36, 3.16, 9.05], [5.25, 7.08, 7.51], [4.24, 3.92, 4.34], [5.94, 1.6, 9.5], [6.59, 2.17, 8.26], [9.24, 3.11, 6.57], [9.09, 9.18, 2.11], [7.2, 5.73, 6.81], [6.72, 5.8, 1.15], [8.16, 9.21, 1.03], [0.6, 2.7, 1.81], [0.75, 5.96, 3.65], [9.52, 7.83, 2.67], [9.25, 2.94, 2.11], [8.79, 3.26, 8.66], [4.18, 5.34, 4.71], [8.7, 4.25, 1.32], [7.94, 3.18, 4.58], [1.74, 3.89, 4.8], [4.7, 2.34, 9.79], [4.04, 7.92, 9.72], [3.93, 8.07, 5.56]], "H": [[3.74, 2.04, 1.57], [8.98, 6.2, 7.86], [5.51, 1.79, 2.7], [6.99, 6.66, 8.71], [9.22, 5.78, 6.15], [1.77, 3.96, 5.9], [3.5, 5.02, 0.19], [7.83, 1.41, 1.68]], "N": [[1.06, 0.43, 0.49], [7.17, 0.67, 6.36], [2.34, 5.42, 7.44], [1.65, 0.85, 5.5], [2.4, 2.03, 8.24], [5.52, 2.61, 7.21], [9.94, 8.76, 6.49], [0.25, 8.49, 8.97], [2.41, 0.49, 2.96], [2.12, 9.45, 7.56], [6.62, 9.22, 4.16], [1.1, 3.15, 0.5], [0.29, 5.56, 9.57], [10.1, 1.05, 7.74], [9.34, 0.09, 4.28], [4.51, 0.39, 7.46], [4.51, 0.72, 4.84], [1.37, 7.27, 0.78]], "Si": [[9.49, 9.59, 8.0], [0.96, 0.92, 2.14], [3.7, 9.07, 7.19], [1.56, 0.95, 7.2], [7.65, 0.26, 4.72], [3.48, 9.37, 2.29], [5.49, 1.11, 6.25], [4.98, 9.26, 4.24], [0.56, 9.59, 5.12], [2.94, 1.31, 4.43], [1.05, 8.12, 7.5], [4.12, 1.97, 8.09], [1.4, 8.89, 0.08], [9.88, 4.0, 9.97], [1.98, 1.82, 9.96]]}}, "density": {"method": "It's an input.", "g_per_cm3": 2.37}, "pressure": {"method": "The static pressure at that density, in r²SCAN+rVV10 by our DFT code.", "known_error": "It was within 1.5 GPa of VASP's in 19 films. It depends on the quench, and isn't a prediction of a deposited film's stress.", "gpa": 0.5}, "thermal_conductivity": {"method": "Calculated by the harmonic theory of Allen and Feldman, in r²SCAN+rVV10 without spin, by our plane-wave PAW DFT code. That relaxed the cell's atoms again at its volume, to 0.003 eV/Å, and found its force constants by perturbation theory, at 500 eV and the k-point (¼, ¼, ¼). They were interpolated to 4×4×4 wavevectors. The long-ranged forces of the Born charges are left out in this cell, where the filled and empty levels at that k-point, which may be a defect's, lie within 0.5 eV, and the levels there are smeared by 0.05 eV. A mode's diffusivity sums its couplings to the others by the heat flux, and we gave that sum's delta function a Gaussian's standard deviation of 2.3 meV, which is four spacings of the lower half of the modes. The modes have Bose–Einstein statistics, and the structure is frozen at every temperature. Anharmonicity, the long free paths of sound waves, any electrons' heat and a film's interfaces are left out.", "known_error": "It failed its check, and can read far too low. For 17 films of silicon nitride, silicon and carbon at room temperature, it gave a median 0.7 of the measured value, and 0.4 to 1.0 for eight in ten. It told them apart no better than one constant does. Hydrogenated silicon came out at a third of the measured value, and a bulk diamond-like carbon at under a tenth. Three carbon films read 0.8 to 1.5 at room temperature, and 0.4 to 0.9 at 100 K.", "cautions": ["Some of these results are doubtful; see the notes after them."], "at_300_k_w_per_m_k": 1.18, "along_x_y_and_z_at_300_k_w_per_m_k": [1.3, 1.3, 0.943], "by_temperature_w_per_m_k": {"100 K": 0.368, "150 K": 0.62, "200 K": 0.844, "250 K": 1.03, "300 K": 1.18, "400 K": 1.39, "500 K": 1.53, "600 K": 1.62}, "notes_on_the_results": {"cautions": ["In this cell, halving or doubling the Gaussian changes the value at 100 K by 16%."]}}, "notes_on_the_results": {"remarks": ["1 of the 6 melts ended with crystallites or stacked layers, and is left out."]}, "run_times": ["r²SCAN+rVV10 relaxation, perturbation theory and Allen–Feldman sums in our DFT code (108 atoms): 479 s on 16 vCPUs (AMD EPYC)."]}